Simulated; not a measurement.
{"material": "amorphous Ge₃₄Sb₁₂Te₅₄", "nominal_atomic_percent": {"Ge": 34.0, "Sb": 12.0, "Te": 54.0}, "how_its_cells_were_made": "A learned potential (a NEP) cooled 6 melts of about 100 atoms (starting temperature 1200 K) at 2.1 to 6.3 K/ps, under 0.3 GPa, and another, PET-MAD, annealed them. VASP, in r²SCAN+rVV10 without spin, then relaxed each glass's atoms and volume at 0 K. The melts were cooled under a load, which was chosen to bring six trial glasses near their measured densities. So fast a quench leaves more disorder than a real glass has, and the composition may really crystallise or unmix.", "cells": 6, "density": {"method": "The volume that VASP's r²SCAN+rVV10 gave after the learned potential's quench.", "known_error": "It was about 4% under the measured density in 32 chalcogenide glasses and films.", "g_per_cm3": 5.62}, "thermal_conductivity": {"method": "Calculated by the harmonic theory of Allen and Feldman, in r²SCAN+rVV10 without spin, by our plane-wave PAW DFT code. That relaxed each cell's atoms again at its volume, to 0.003 eV/Å, and found its force constants by perturbation theory, at 300 eV and Γ. They were interpolated to 4×4×4 wavevectors, with the long-ranged forces of the Born charges. Those forces are left out in cells 1, 2 and 4, where the filled and empty levels at that k-point, which may be a defect's, lie within 0.5 eV, and the levels there are smeared by 0.05 eV. A mode's diffusivity sums its couplings to the others by the heat flux, and we gave that sum's delta function a Gaussian's standard deviation of 0.29 to 0.3 meV, which is four spacings of the lower half of the modes. The modes have Bose–Einstein statistics, and the structure is frozen at every temperature. Anharmonicity, the long free paths of sound waves, any electrons' heat and a film's interfaces are left out.", "known_error": "It usually reads low, and it failed its check on changes. For about 35 chalcogenide glasses and films at room temperature, it gave a median of about 0.75 of the measured value, and 0.6 to 1.15 for eight in ten. Most bulk selenides read about 0.7, as did Ge₂Sb₂Te₅, the best-measured film, while one laboratory's films and two Te-rich glasses mostly read high. It followed the changes among bulk Ge–Ga–Se glasses, but among like tellurides it did worse than assuming none. Other temperatures are unchecked, and many such glasses soften or crystallise below 600 K.", "numerical_tests": "In tests on about ten chalcogenide cells, another k-point moved the value at 300 K by up to 4%, and the recommended 500 eV by about 1% at most. Leaving out the Born charges' forces lowered it by 2 to 6%. VASP's force constants, with our own sum, gave 7% more in one cell. Twice the atoms moved GeSe₂'s by −1 ± 3%.", "cautions": ["Some of these results are doubtful; see the notes after them."], "at_300_k_w_per_m_k": 0.162, "its_standard_error_over_the_cells": 0.003, "by_cell_at_300_k_w_per_m_k": {"1": 0.172, "2": 0.164, "3": 0.16, "4": 0.168, "5": 0.152, "6": 0.158}, "thermal_diffusivity_at_300_k_mm2_per_s": 0.129, "by_temperature_w_per_m_k": {"100 K": 0.152, "150 K": 0.158, "200 K": 0.161, "250 K": 0.162, "300 K": 0.162, "400 K": 0.163, "500 K": 0.163, "600 K": 0.163}, "notes_on_the_results": {"cautions": ["In cell 2, some interpolated modes away from Γ are imaginary, and are left out."]}}, "minimum_thermal_conductivity": {"method": "Cahill and Pohl's formula, for comparison, with the speeds of sound from Voigt's averages of VASP's r²SCAN+rVV10 elastic constants. For those a learned potential proposed how the ions follow a strain.", "known_error": "It reads high. For about 35 chalcogenides, the value at 300 K was a median 1.3 times the measured one, and 1.1 to 2.1 for eight in ten. Such cells' Young's moduli average about 14% under the measured ones, so the speeds are probably a little low.", "longitudinal_and_transverse_speeds_km_per_s": [2.43, 1.33], "at_300_k_w_per_m_k": 0.28, "at_high_temperature_w_per_m_k": 0.28}, "thermodynamics": {"method": "Our harmonic sums over the same r²SCAN+rVV10 modes of our DFT code, at constant volume.", "known_error": "They weren't checked against measurements. They leave out anharmonicity, expansion, the glass transition and the configurational entropy.", "heat_capacity_j_per_g_k": {"100 K": 0.186, "150 K": 0.208, "200 K": 0.217, "250 K": 0.222, "300 K": 0.224, "400 K": 0.227, "500 K": 0.228, "600 K": 0.229}, "vibrational_entropy_at_300_k_j_per_k_and_mole_of_atoms": 47.2, "zero_point_energy_mev_per_atom": 19.6}, "vibrations": {"method": "Our sums over the same harmonic r²SCAN+rVV10 modes and Allen–Feldman diffusivities of our DFT code, with the cells pooled. A participation ratio is 1 where all atoms share a mode's energy equally.", "known_error": "They weren't checked against measurements. In four cells of various glasses, VASP's wavenumbers agreed within about 5 cm⁻¹ (root mean square). So small a cell describes the lowest band poorly, and overstates a localised mode's participation ratio.", "columns": ["per cent of the modes", "their mean diffusivity in mm²/s", "per cent of the conductivity at 300 K", "their mean participation ratio at Γ", "per cent of the infrared intensity at Γ, by the Born charges of cells 3, 5 and 6"], "by_wavenumber_per_cm": {"0 to 20": [2.6, 0.56, 11.8, 0.34, 1.0], "20 to 40": [10.8, 0.298, 25.7, 0.48, 3.4], "40 to 60": [15.4, 0.209, 25.5, 0.49, 6.8], "60 to 80": [15.2, 0.149, 17.9, 0.48, 8.4], "80 to 100": [10.0, 0.09, 7.0, 0.33, 8.7], "100 to 120": [5.9, 0.051, 2.4, 0.19, 15.7], "120 to 140": [8.1, 0.052, 3.3, 0.23, 18.5], "140 to 160": [9.9, 0.046, 3.4, 0.23, 14.6], "160 to 180": [8.9, 0.029, 2.0, 0.16, 9.0], "180 to 200": [5.3, 0.015, 0.6, 0.09, 6.9], "200 to 220": [3.9, 0.008, 0.2, 0.06, 3.6], "220 to 240": [2.9, 0.006, 0.1, 0.04, 2.9], "240 to 260": [0.6, 0.001, 0.0, 0.03, 0.3], "260 to 280": [0.3, 0.0, 0.0, 0.03, 0.2]}}, "dielectric_response": {"method": "Perturbation theory in r²SCAN+rVV10 by our DFT code, on one shifted k-point, with the ions' part from the harmonic modes at Γ. One soft mode can dominate that part in a cell, so these are medians over cells 3, 5 and 6.", "known_error": "These weren't checked against measurements, and defect levels in a quenched cell's gap can inflate them. In 99 chalcogenide cells the electronic constant was a median 6% above that of a method in VASP, and the static one 9%. In cells 3, 5 and 6, the program warned that the k-points may be too few for this response.", "electronic_dielectric_constant": 19.9, "static_dielectric_constant": 41.1, "mean_born_charges_e": {"Ge": 2.04, "Sb": 2.86, "Te": -2.05}}, "notes_on_the_results": {"remarks": ["6 of the 6 melts showed Bragg peaks at first, and ended amorphous only when cooled again, faster."]}, "run_times": ["r²SCAN+rVV10 relaxation, perturbation theory and Allen–Feldman sums in our DFT code, 3 runs (100 atoms): 1,039 to 2,432 s each on 16 vCPUs (AMD EPYC).", "r²SCAN+rVV10 relaxation, perturbation theory with a field and Allen–Feldman sums in our DFT code, 3 runs (100 atoms): 2,592 to 3,284 s each on 16 vCPUs (AMD EPYC)."]}